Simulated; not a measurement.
{"series": "Ions by the loss of Me from AlMe(OMe)ₙ, in the gas", "what_changes": "the number of OMe ligands, n", "about": "These values are gathered from the members' own records, and the series may have further members that aren't given here. A pair of members is compared in the methods that have both. The methods disagree on it if two put it in opposite orders, each by more than any stated margin, and it's otherwise too close to tell if one is within that margin. Signs are counted likewise. A percentage is null where the mean size is within the margin. Agreement between methods doesn't show that they're right.", "quantities": [{"quantity": "the threshold at 0 K of dissociative attachment, with the electron on what is lost, in eV", "methods_and_checks": ["A threshold is the least energy that an electron has to bring for the parts at rest, with no barrier or resonance calculated, and a negative one means that the step gives out energy. Single points in PySCF, in a triple-zeta basis with diffuse functions (quadruple zeta for CCSD(T)), on ωB97X-D3(BJ) structures, with a shared spin–orbit shift and, unless the value is vertical, zero-point energy. A member may never have been made. Each ion has the lowest form that any start reached. Other isomers weren't searched for, and may lie lower. Thresholds of attachment aren't checked against measurements."], "members": [{"member": "e⁻ + AlMe → Al + CH3⁻", "ωB97M-V": 3.07, "PBE0-D3(BJ)": 3.01, "r²SCAN-D4": 2.93, "B2GP-PLYP-D3(BJ)": 3.01, "CCSD(T)": 2.99}, {"member": "e⁻ + AlMe(OMe) → Al(OMe) + CH3⁻", "ωB97M-V": 1.19, "PBE0-D3(BJ)": 1.54, "r²SCAN-D4": 1.61, "B2GP-PLYP-D3(BJ)": 1.4, "CCSD(T)": 1.28}, {"member": "e⁻ + AlMe(OMe)2 → Al(OMe)2 + CH3⁻", "ωB97M-V": 3.67, "PBE0-D3(BJ)": 3.53, "r²SCAN-D4": 3.44, "B2GP-PLYP-D3(BJ)": 3.56, "CCSD(T)": 3.55}], "agreement": {"margin": 0.05, "all methods": {"on_each_member's_sign": {"agree": 3, "disagree": 0}, "on_each_pair's_order": {"agree": 3, "disagree": 0}}, "PBE0-D3(BJ) against ωB97M-V": {"on_each_member's_sign": {"agree": 3, "disagree": 0}, "on_each_pair's_order": {"agree": 3, "disagree": 0}, "mean_difference": 0.05, "mean_absolute_difference_as_percent_of_the_mean_size": 6.9, "mean_absolute_difference_in_changes_between_members_as_percent_of_their_mean_size": 19.8}, "r²SCAN-D4 against ωB97M-V": {"on_each_member's_sign": {"agree": 3, "disagree": 0}, "on_each_pair's_order": {"agree": 3, "disagree": 0}, "mean_difference": 0.0167, "mean_absolute_difference_as_percent_of_the_mean_size": 10.0, "mean_absolute_difference_in_changes_between_members_as_percent_of_their_mean_size": 26.2}, "B2GP-PLYP-D3(BJ) against ωB97M-V": {"on_each_member's_sign": {"agree": 3, "disagree": 0}, "on_each_pair's_order": {"agree": 3, "disagree": 0}, "mean_difference": 0.0133, "mean_absolute_difference_as_percent_of_the_mean_size": 4.8, "mean_absolute_difference_in_changes_between_members_as_percent_of_their_mean_size": 12.9}, "CCSD(T) against ωB97M-V": {"on_each_member's_sign": {"agree": 3, "disagree": 0}, "on_each_pair's_order": {"agree": 3, "disagree": 0}, "mean_difference": -0.0367, "mean_absolute_difference_as_percent_of_the_mean_size": 3.7, "mean_absolute_difference_in_changes_between_members_as_percent_of_their_mean_size": 8.5}}}, {"quantity": "the threshold at 0 K of dissociative ionisation, in eV", "methods_and_checks": ["A threshold is the least energy that an electron has to bring for the parts at rest, with no barrier or resonance calculated, and a negative one means that the step gives out energy. Single points in PySCF, in a triple-zeta basis with diffuse functions (quadruple zeta for CCSD(T)), on ωB97X-D3(BJ) structures, with a shared spin–orbit shift and, unless the value is vertical, zero-point energy. A member may never have been made. Each ion has the lowest form that any start reached. Other isomers weren't searched for, and may lie lower. The check that follows covers only the members that are marked as within it. On 16 measured thresholds of dissociative ionisation (of halomethanes, three hydrides and three carbonyls), ωB97M-V is off by a mean of 0.25 eV (2.1%), which passes the limit of 3% that was set beforehand, as do its trends."], "members": [{"member": "e⁻ + AlMe → Al⁺ + CH3 + 2 e⁻", "ωB97M-V": 8.78, "PBE0-D3(BJ)": 9.02, "r²SCAN-D4": 8.96, "B2GP-PLYP-D3(BJ)": 8.85, "CCSD(T)": 9.01}, {"member": "e⁻ + AlMe(OMe) → Al(OMe)⁺ + CH3 + 2 e⁻", "ωB97M-V": 10.08, "PBE0-D3(BJ)": 10.14, "r²SCAN-D4": 9.98, "B2GP-PLYP-D3(BJ)": 9.97, "CCSD(T)": 10.07}, {"member": "e⁻ + AlMe(OMe)2 → Al(OMe)2⁺ + CH3 + 2 e⁻", "ωB97M-V": 10.43, "PBE0-D3(BJ)": 10.41, "r²SCAN-D4": 10.3, "B2GP-PLYP-D3(BJ)": 10.26, "CCSD(T)": 10.4}], "agreement": {"margin": 0.05, "all methods": {"on_each_member's_sign": {"agree": 3, "disagree": 0}, "on_each_pair's_order": {"agree": 3, "disagree": 0}}, "PBE0-D3(BJ) against ωB97M-V": {"on_each_member's_sign": {"agree": 3, "disagree": 0}, "on_each_pair's_order": {"agree": 3, "disagree": 0}, "mean_difference": 0.0933, "mean_absolute_difference_as_percent_of_the_mean_size": 1.1, "mean_absolute_difference_in_changes_between_members_as_percent_of_their_mean_size": 15.8}, "r²SCAN-D4 against ωB97M-V": {"on_each_member's_sign": {"agree": 3, "disagree": 0}, "on_each_pair's_order": {"agree": 3, "disagree": 0}, "mean_difference": -0.0167, "mean_absolute_difference_as_percent_of_the_mean_size": 1.4, "mean_absolute_difference_in_changes_between_members_as_percent_of_their_mean_size": 18.8}, "B2GP-PLYP-D3(BJ) against ωB97M-V": {"on_each_member's_sign": {"agree": 3, "disagree": 0}, "on_each_pair's_order": {"agree": 3, "disagree": 0}, "mean_difference": -0.07, "mean_absolute_difference_as_percent_of_the_mean_size": 1.2, "mean_absolute_difference_in_changes_between_members_as_percent_of_their_mean_size": 14.5}, "CCSD(T) against ωB97M-V": {"on_each_member's_sign": {"agree": 3, "disagree": 0}, "on_each_pair's_order": {"agree": 3, "disagree": 0}, "mean_difference": 0.0633, "mean_absolute_difference_as_percent_of_the_mean_size": 0.9, "mean_absolute_difference_in_changes_between_members_as_percent_of_their_mean_size": 15.8}}}, {"quantity": "the threshold at 0 K of dissociative attachment, with the electron on what remains, in eV", "methods_and_checks": ["A threshold is the least energy that an electron has to bring for the parts at rest, with no barrier or resonance calculated, and a negative one means that the step gives out energy. Single points in PySCF, in a triple-zeta basis with diffuse functions (quadruple zeta for CCSD(T)), on ωB97X-D3(BJ) structures, with a shared spin–orbit shift and, unless the value is vertical, zero-point energy. A member may never have been made. Each ion has the lowest form that any start reached. Other isomers weren't searched for, and may lie lower. Thresholds of attachment aren't checked against measurements."], "members": [{"member": "e⁻ + AlMe → Al⁻ + CH3", "ωB97M-V": 2.8, "PBE0-D3(BJ)": 2.43, "r²SCAN-D4": 2.22, "B2GP-PLYP-D3(BJ)": 2.66, "CCSD(T)": 2.61}, {"member": "e⁻ + AlMe(OMe)2 → Al(OMe)2⁻ + CH3", "ωB97M-V": 2.13, "PBE0-D3(BJ)": 2.05, "r²SCAN-D4": 1.99, "B2GP-PLYP-D3(BJ)": 2.14, "CCSD(T)": 2.08}], "agreement": {"margin": 0.05, "all methods": {"on_each_member's_sign": {"agree": 2, "disagree": 0}, "on_each_pair's_order": {"agree": 1, "disagree": 0}}, "PBE0-D3(BJ) against ωB97M-V": {"on_each_member's_sign": {"agree": 2, "disagree": 0}, "on_each_pair's_order": {"agree": 1, "disagree": 0}, "mean_difference": -0.225, "mean_absolute_difference_as_percent_of_the_mean_size": 9.1, "mean_absolute_difference_in_changes_between_members_as_percent_of_their_mean_size": 43.3}, "r²SCAN-D4 against ωB97M-V": {"on_each_member's_sign": {"agree": 2, "disagree": 0}, "on_each_pair's_order": {"agree": 1, "disagree": 0}, "mean_difference": -0.36, "mean_absolute_difference_as_percent_of_the_mean_size": 14.6, "mean_absolute_difference_in_changes_between_members_as_percent_of_their_mean_size": 65.7}, "B2GP-PLYP-D3(BJ) against ωB97M-V": {"on_each_member's_sign": {"agree": 2, "disagree": 0}, "on_each_pair's_order": {"agree": 1, "disagree": 0}, "mean_difference": -0.065, "mean_absolute_difference_as_percent_of_the_mean_size": 3.0, "mean_absolute_difference_in_changes_between_members_as_percent_of_their_mean_size": 22.4}, "CCSD(T) against ωB97M-V": {"on_each_member's_sign": {"agree": 2, "disagree": 0}, "on_each_pair's_order": {"agree": 1, "disagree": 0}, "mean_difference": -0.12, "mean_absolute_difference_as_percent_of_the_mean_size": 4.9, "mean_absolute_difference_in_changes_between_members_as_percent_of_their_mean_size": 20.9}}}]}